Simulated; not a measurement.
{"formula": "La4Mg3Co2", "space_group": "P2/m", "property": "orbital make-up of the electronic states", "method": {"name": "r²SCAN, with Löwdin's projections of the states", "program": "our DFT code", "known_error": "In our tests on 61 crystals, our DFT code and VASP agreed within 0.05 eV on a centre and 1 point on a share nine times in ten, but another choice of orbitals often changes a share by 10 to 60% of itself, and typically moves a centre by 0.1 eV, or by 0.3 for an early metal's d and 0.7 for a metal's p."}, "notes": ["Our DFT code projects the states on free atoms' orbitals, made orthogonal by Löwdin's method, and our own script averages over energy, so counts and shares are approximate.", "A shell's centre is the mean energy of the middle 80% of its filled states, over all its element's atoms, and its marks are the means around their 10% and 90% points. Its count includes its share of the bonds, so a formally empty shell has one too.", "Energies are from the Fermi level, and states are counted down to −12 eV, or −17 for La 5d. A shell may have gaps between its marks, so its centre is a mean and needn't be a level. Weight in a distant band can pull a mark far out, and the centre too.", "Densities of states are of both spins, and are converged to about 5%, except beside narrow peaks and in dips. Those at the Fermi level are averaged over about 0.1 eV, so beside a steep edge they take in its tail.", "The rest of the states lies in shells that aren't named, such as most elements' outer s, or in no orbital, as between the atoms. Most metals' empty p shells aren't projected on, so their neighbours' counts and shares take in part of that weight.", "The d shell of La is wide enough to take in part of the neighbours' states, so its weight in the filled states and at the Fermi level can be too high.", "The f shell of La is empty in the free atom, so its count is mixed in from other states, and its weight in the filled states and at the Fermi level depends much on the projection.", "The remaining notes are on the crystal's structure and ground state.", "r²SCAN puts the magnetic metals Cr, Fe and Co too low in energy beside many of their compounds, so one that has been made can seem unstable, most of all where that element is among its competing phases.", "r²SCAN can give a metal moments that are too large, or that the real one lacks, and can choose the wrong order."], "caution": "The crystal's structure or ground state is in some doubt; see the notes after the results.", "values": {"filled_shells": {"La 5d": {"electrons_per_atom": 2.7, "centre_eV": -1.49, "lower_mark_eV": -3.2, "upper_mark_eV": -0.3}, "La 4f": {"electrons_per_atom": 0.1, "centre_eV": -1.09, "lower_mark_eV": -2.6, "upper_mark_eV": -0.2}, "Co 3d": {"electrons_per_atom": 7.8, "centre_eV": -1.89, "lower_mark_eV": -3.1, "upper_mark_eV": -0.8}}, "states_at_the_fermi_level_per_eV_per_atom": 0.82, "mean_states_per_eV_per_atom_in_ranges_from_the_fermi_level": {"−1.5 to 0 eV": 1.05, "−0.3 to 0 eV": 0.78, "0 to 0.3 eV": 0.92, "0 to 1.5 eV": 0.91}, "shares_at_the_fermi_level_percent": {"La 5d": 57, "Co 3d": 13, "La 4f": 6, "the rest": 25}, "states_at_the_fermi_level_per_eV_per_atom_of_its_element": {"La 5d": 1.04, "La 4f": 0.1, "Co 3d": 0.47}}, "structure": {"cell": {"a": 7.987, "b": 3.795, "c": 8.663, "beta": 110.04}, "sites": [["La", "2m", 0.0961, 0, 0.7192], ["La", "2m", 0.3952, 0, 0.1815], ["Mg", "1b", 0, 0.5, 0], ["Mg", "2n", 0.2998, 0.5, 0.4979], ["Co", "2n", 0.3527, 0.5, 0.902]], "relaxed_in": "r²SCAN", "starting_structure": "a calculated one, made by putting other elements into a structure from the Materials Project or the Crystallography Open Database and relaxing it with the learned potential PET-OMat"}, "ground_state": {"method": "r²SCAN", "program": "our DFT code", "energy_above_hull_meV_per_atom": 55, "magnetic_order": "antiferromagnetic", "kind_of_order_is_decided_in_this_method": false}, "notes_on_the_results": {"notes": ["Within 1.5 eV of the Fermi level the density of states, per eV and atom and averaged over about 0.1 eV, is highest (1.45) at −1.35 eV. Within 1.5 eV of the Fermi level it is lowest (0.74) at +0.95 eV.", "The remaining notes are on the crystal's structure and ground state.", "The magnetic order is undecided, since the lowest states are too close to rank with confidence."]}, "run_times": {"this_property": ["Our DFT code, r²SCAN single point with density of states (18 atoms, 108 k-points, 595-point k-mesh for the density of states, spin-polarised): 2.3 min on 16 vCPUs (AMD EPYC)."]}}